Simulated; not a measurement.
{"formula": "BaGeTeO6", "space_group": "P-6c2", "property": "point defect", "of": {"defect": "Te on Ge's site"}, "method": {"name": "r²SCAN supercell at one k-point, searched from several starting structures in PBEsol, relaxed in VASP, given its energies by single points in our DFT code, corrected for its size, and set against HSE06's band edges", "program": "VASP 6.6.1 for the supercells' structures, with our DFT code for their energies, our DFT code for the band edges and the permittivity, and pydefect 0.10.1 for the correction", "known_error": "This sort of defect wasn't checked systematically, but donors' levels deeper than 0.1 eV were 0.4 eV from measured ones on average, and anion vacancies' 0.6 eV; formation energies were 0.5 eV off for Schottky and Frenkel pairs, nearly all in halides, and a like calculation of neutral oxygen vacancies was 0.8 eV off. All those tests but the oxygen vacancies' had VASP's energies for the supercells, and not our DFT code's. The cells weren't relaxed again in our DFT code, which would usually change the energies only slightly. A capture's relaxation and emission peak are more sensitive to that."}, "notes": ["Charges from +2 to 0 were calculated, in a supercell of 72 atoms whose images lie 10.2 Å apart. There, at one mean-value k-point, away from Γ, VASP relaxed ten defect structures with PBEsol, and then, with r²SCAN, the best at each charge that the defect held. A relaxation stops, often at its first step in the second functional, once it is predicted to gain under 4 meV more in the first or 8 meV in the second, and that gain is counted. One that runs out of steps may have up to 50 meV left. The size correction (after Kumagai and Oba) uses a static permittivity of 7.7 to 9.7 by axis.", "The remaining notes are on the crystal's structure and ground state.", "The gap in r²SCAN is typically 20 to 30% too narrow, by our tests."], "caution": "Some of these results are doubtful; see the notes after them.", "structure": {"cell": {"a": 5.109, "c": 11.669}, "sites": [["Ba", "2b", 0, 0, 0.25], ["Ge", "2c", "1/3", "2/3", 0], ["Te", "2e", "2/3", "1/3", 0], ["O", "12l", 0.0039, 0.3885, 0.093]], "relaxed_in": "r²SCAN", "starting_structure": "a calculated one from the Open Quantum Materials Database"}, "values": {"host_band_gap_eV": 4.95, "stable_charges": [2, 0], "further_charges_may_be_stable": true, "transition_levels": [{"charges": "+2/0", "above_valence_band_eV": 3.03, "below_conduction_band_eV": 1.92}], "formation_energy_with_fermi_level_at_valence_band_top_eV": {"+2": -4.35, "+1": -1.3, "0": 1.71}, "formation_energy_with_fermi_level_in_mid_gap_eV": 0.6, "growth_for_these_energies": {"favours_the_defect": "most", "chemical_potentials_from_elements_at_0_K_eV": {"Te": -1.23, "Ge": -3.78}, "in_equilibrium_with": ["solid BaTe₂O₆ from the Materials Project"]}, "opposite_growth": {"chemical_potentials_from_elements_at_0_K_eV": {"Te": -1.86, "Ge": -3.42}, "in_equilibrium_with": ["O₂ gas at 1000 K and 1 bar", "solid BaGe₄O₉ from the Materials Project", "solid BaGeO₃ from OQMD"], "adds_to_formation_energy_eV": 0.99}, "capture_of_a_carrier": {"charge_before": 0, "captures": "hole", "zero_phonon_line_eV": 3.02, "relaxation_energy_eV": null, "mean_phonon_energy_meV": null, "huang_rhys_factor": null, "classical_barrier_to_nonradiative_capture_eV": null, "emission_peak_if_radiative_eV": null, "emission_width_at_300_K_eV": null}}, "ground_state": {"method": "r²SCAN", "program": "our DFT code", "energy_above_hull_meV_per_atom": 0, "magnetic_order": "none"}, "notes_on_the_results": {"notes": ["Aligned by the mean electrostatic potential, HSE06's valence-band top lies 0.79 eV below r²SCAN's, and its conduction-band bottom 0.33 eV above r²SCAN's, whose gap is 3.82 eV with the supercell's settings. These values leave out spin–orbit coupling, which hardly changes the ground state's gap. Unless it is said below, a deep level stays put while those edges move, so its depth changes by that edge's shift.", "The formation energies and levels are from single points in our DFT code with r²SCAN, at the same k-point, on the structures that VASP relaxed: the perfect cell's and the defect's at charges of +2, +1 and 0. The elements' energies are our DFT code's too, as the chemical potentials are. The structures, the spins, the orbitals that decide which states count and the relaxation that follows a capture are VASP's. So are r²SCAN's own gap and band edges above, and the energy by which the perfect crystal traps a carrier, which therefore compares only roughly with the energies here.", "The level (+2/0) takes more than one electron at once, but there the charge +1 lies 0.02 eV higher, so near that a negative U isn't shown.", "At a charge of +2, it has 6 O at 1.94 Å, where Ge had 6 O at 1.91 Å. At a charge of 0, it has 6 O at 2.07 to 2.22 Å, where Ge had 6 O at 1.91 Å.", "At a charge of 0 the defect can capture a hole from the valence-band top, which frees 3.02 eV. The energy that the atoms then give to phonons is too sensitive to the small forces that were left on the initial structure, so it isn't given, and nor is what follows from it. Any error in HSE06's gap passes into these energies. This capture is at the level (+1/0), 3.02 eV above the valence-band top and 1.93 eV below the conduction-band bottom. That isn't among the levels above, since the state at a charge of +1 misses being stable by 0.02 eV where it comes nearest. In that state, with one unpaired electron and 92% of the atoms' spin on one Te and six O, it has 6 O at 2.03 Å, where Ge had 6 O at 1.91 Å. The hole is taken from its band's edge, though by this method it first traps itself in this crystal, by 0.85 eV, which would lower the zero-phonon line by as much.", "No run was made at a negative charge, since the search stops where PBEsol shows no level of the defect's own for more electrons, so such a state isn't ruled out.", "O₂ is taken as no richer than at 1000 K and 1 bar, and all else is at 0 K. With the Fermi level less than 2.17 eV above the valence-band top its energy is below zero, so it would form until it had pushed the Fermi level back.", "Only the nearest neighbours are listed, so longer bonds may be left out. HSE06 often makes so wide a gap too narrow, by a few tenths of an eV or, in the widest, by over 2 eV, so levels may lie further from one edge or both than is given, and one just inside the true gap may be missed. The edges' error also passes into the formation energies of charged states, and of those with a shallow or localised carrier."]}, "run_times": {"this_property": ["Our DFT code, r²SCAN single point, 5 runs: from 15 s (18 atoms, 50 k-points) to 1.9 min (72 atoms, 1 k-point, spin-polarised, charged cell) on 4 vCPUs, summing to 5.1 min.", "Our DFT code, HSE06 single point with band energies (18 atoms, 32 k-points, bands at 1 k-point): 45 s on 16 vCPUs (AMD EPYC).", "Our DFT code, r²SCAN single point with band energies (18 atoms, 108 k-points, bands at 4 k-points): 20 s on 4 vCPUs (AMD EPYC).", "Our DFT code, r²SCAN DFPT Γ-point phonons, permittivity and Born charges with their ground state (18 atoms, 50 k-points, further k-points of its own for the field's response): 74 s on 16 vCPUs (Intel Xeon).", "pydefect, finite-size charge corrections, 12 runs: 1 to 4 s each on 4 vCPUs (AMD EPYC), summing to 25 s.", "Its runs, timed or not, include those on the perfect crystal, and any on an element, but not those behind its hull of competing phases."]}}